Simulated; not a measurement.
{"case": "As in place of Si at the interface of NiSi(001) on Si(001)", "method": "The results below are calculated by density functional theory, and not measured. Each follows the name of its functional. The learned potential PET-MAD relaxed 308 starting structures. From its lowest and displacements of the best, r²SCAN in our DFT code (PAW, 500 eV, Gaussian smearing of 0.1 eV) relaxed 31 to 0.02 eV/Å on a shifted 3×2 k-mesh, and gave the listed sites' values on 5×4. The slab has a dipole correction. Its two ends are held, at the distance that PET-MAD's relaxation or else the clean cell gave, unless r²SCAN's stress across it was over 0.3 GPa and so reset that. HSE06, also in our DFT code, ran on the whole cell at r²SCAN's structures. Its value is its difference from r²SCAN on 3×2, added to r²SCAN's. Taking that on 2×2 instead moves the energies and shifts that are given by up to 0.02 eV. For 5 of HSE06's sites our DFT code warned that a state with a gap or unpaired electrons might lie lower, which wasn't pursued. Band edges are the bulk crystal's in the same functional, placed in the cell by the potential at its atoms. For the lower density, only each region's lowest site, and any undistorted rival of a distorted one, were relaxed again by r²SCAN in a wider cell, with spin where they had it and values on 2×3. The meshes leave a change of under about 0.03 eV between the densities unresolved. A site has spin only where a moment is given. Nothing has spin–orbit coupling.", "check_against_measurements": "This method failed its check against measurements: r²SCAN missed 14 segregation and partition energies at silicides and germanides by 0.46 eV (root mean square), against 0.28 eV for guessing zero, though nearly all of those rest on one study each and about half weren't at equilibrium. Its shifts at the lowest site missed 22 measured changes in the effective barrier, mostly at unknown densities of dopant, by 0.26 eV, against 0.29 eV for guessing no change, and had the right sign for only 11 of the 15 that were 0.1 eV or more. No measurement tested the segregation energy from the semiconductor's interior, which site is lowest, the barriers themselves, or any value in HSE06 or at the lower density.", "numerical_checks": "In 24 cases at contacts, r²SCAN single points in VASP came within 0.08 eV of our DFT code's for one segregation energy each and any shift, and a finer k-mesh moved those by up to 0.04 eV. A longer search found no lower site for that energy but for a form of Se in Si that only a dense sheet can take. A slab thinner by a fifth moved four dopants' energies at one contact by up to 0.07 eV from the semiconductor's interior and 0.13 eV from the metal's.", "limits": "This is one ordered interface at 0 K, with one dopant atom in each cell. It has no steps, dislocations, vacancies, clusters or second phases, which can dominate a real sample, and nothing tests whether so much of the dopant would dissolve.", "interface": "Calculated figures here are r²SCAN's, unless another method is named. NiSi (MnP type, space group Pnma, with a = 5.11, b = 3.35 and c = 5.57 Å before straining) is laid with its (001) face on Si(001), and its [2 1 0] direction along the semiconductor's [0 1 0]. The semiconductor has r²SCAN's own lattice, and the contact is strained to fit it, by +1.3% along that direction and +2.7% across it, with a shear strain of 0.5%. That leaves it under a mean tension of 3.5 GPa, which a relaxed film lacks. That stress lowers a dopant's energy inside the contact by about 0.11 eV for each 5 Å³ that it adds, and does the opposite for one that shrinks the crystal. This orientation was picked because it fits a small cell, and needn't be the one in which a real film grows. The Si ends in a plane of 5 Si (a whole one has 6), with 1 bond between those atoms. The next plane has 1 Ni, and the one over it 6 Si. At the interface, 1 Si and 1 Ni lie off the contact's own sites, and are counted with it. The bonds from the semiconductor to the contact, up to 1.2 times the sum of the covalent radii, are 8 Si–Ni of 2.30 to 2.79 Å and 7 Si–Si of 2.32 to 2.61 Å. The slab has 30 Å of the semiconductor under 17 Å of the contact. The contact's far face is held on the strained crystal's sites, and is bare. Hydrogen closes every bond of the semiconductor's far face. The learned potential PET-MAD searched over where each crystal ends and how the two lie, with single atoms of Ni and Si added or removed, and r²SCAN relaxed 10 of its lowest structures. The lowest of those was taken. Short anneals with that potential then found no lower arrangement of the same atoms, and in r²SCAN another is only 0.07 eV higher. The search may have missed a lower structure, and kept only abrupt ones, so any mixing or further reaction of the two crystals is left out. The structure wasn't compared with a measured one.", "definitions": "The segregation energy is that of the cell with As on the lowest site found at the interface, less that with it on the lowest found in one side's interior, both in place of Si. It is negative where the dopant prefers the interface, which reaches from about 3.4 Å under the boundary to 3.7 Å over it. The boundary is the height at which Si, below, meets NiSi. The energies in sites count from that lowest site at the interface. Every cell is neutral and has one dopant, so in an interior too the dopants form a sheet. Its carriers can pass to the other side, 1 to 2 nm away, so that reference isn't a bulk crystal's at a set Fermi level. The shift is the doped cell's barrier for electrons less the clean cell's, from the electrostatic potential at the deep atoms of each side, so that it includes any band bending in the first 1 to 2 nm. The barrier for holes changes by as much the other way. A barrier lies between the Fermi level and a band edge of bulk Si, and is negative where the Fermi level is in that band. As was also tried in place of Ni or as an interstitial, with DFT only where the potential put that near the lowest. Sites that replace different atoms are compared at the chemical potentials that the crystals Si and NiSi set.", "warnings": ["In r²SCAN the fit leaves NiSi under a mean tension of 3.5 GPa, which can move a misfitting dopant's energy there by tenths of an eV from a relaxed film's.", "Some of these results are doubtful; see the notes after them."], "dopant_density_in_1e14_per_cm2": 1.12, "segregation_energy_eV": {"from the interior of Si": {"r2SCAN": -0.84, "HSE06": -0.94}, "from the interior of NiSi": {"r2SCAN": -1.08, "HSE06": -1.08}}, "electron_barrier_shift_eV": {"r2SCAN": -0.12, "HSE06": -0.15}, "lowest_site_at_the_interface": {"relaxed_in": "r2SCAN", "place": "the first atomic layer of Si", "sort": "in place of Si", "height_over_the_boundary_A": -0.4, "neighbours": "4 Si at 2.37 to 2.49 Å", "replaces_atom": 150}, "partition_energy_eV": {"inside NiSi less inside Si": {"r2SCAN": 0.24, "HSE06": 0.14}}, "barriers_eV": {"r2SCAN": {"clean": {"for electrons": 0.67, "for holes": 0.11}, "doped": {"for electrons": 0.55, "for holes": 0.23}}, "HSE06": {"clean": {"for electrons": 0.9, "for holes": 0.25}, "doped": {"for electrons": 0.75, "for holes": 0.4}}}, "at_a_lower_density_in_r2SCAN": {"dopant_density_in_1e14_per_cm2": 0.56, "segregation_energy_eV": {"from the interior of Si": -0.73, "from the interior of NiSi": -1.11}, "electron_barrier_shift_eV": -0.06, "neighbours_at_the_interface": "4 Si at 2.36 to 2.49 Å"}, "sites": [{"relaxed_in": "r2SCAN", "place": "the interior of Si", "sort": "in place of Si", "height_over_the_boundary_A": -16.4, "neighbours": "4 Si at 2.43 Å", "replaces_atom": 63, "counts_as_the_interface": false, "energy_eV": {"r2SCAN": 0.84, "HSE06": 0.94}, "raises_the_upper_ends_levels_against_the_lowers_by_eV": {"r2SCAN": 0.77}}, {"relaxed_in": "r2SCAN", "place": "the seventh atomic layer of Si", "sort": "in place of Si", "height_over_the_boundary_A": -8.2, "neighbours": "4 Si at 2.41 to 2.43 Å", "replaces_atom": 87, "counts_as_the_interface": false, "energy_eV": {"r2SCAN": 0.59}, "raises_the_upper_ends_levels_against_the_lowers_by_eV": {"r2SCAN": 0.72}}, {"relaxed_in": "r2SCAN", "place": "the third atomic layer of Si", "sort": "in place of Si", "height_over_the_boundary_A": -2.7, "neighbours": "4 Si at 2.42 to 2.50 Å", "replaces_atom": 118, "counts_as_the_interface": true, "energy_eV": {"r2SCAN": 0.16, "HSE06": 0.15}, "electron_barrier_shift_eV": {"r2SCAN": -0.33, "HSE06": -0.39}}, {"relaxed_in": "r2SCAN", "place": "the second atomic layer of Si", "sort": "in place of Si", "height_over_the_boundary_A": -1.5, "neighbours": "4 Si at 2.38 to 2.43 Å", "replaces_atom": 131, "counts_as_the_interface": true, "energy_eV": {"r2SCAN": 0.01, "HSE06": -0.03}, "electron_barrier_shift_eV": {"r2SCAN": -0.22, "HSE06": -0.26}}, {"relaxed_in": "r2SCAN", "place": "the second atomic layer of Si", "sort": "in place of Si", "height_over_the_boundary_A": -1.2, "neighbours": "1 Ni at 2.36 Å and 3 Si at 2.44 to 2.58 Å", "replaces_atom": 149, "counts_as_the_interface": true, "energy_eV": {"r2SCAN": 0.01}, "electron_barrier_shift_eV": {"r2SCAN": -0.19}}, {"relaxed_in": "r2SCAN", "place": "the first atomic layer of Si", "sort": "in place of Si", "height_over_the_boundary_A": -0.4, "neighbours": "4 Si at 2.37 to 2.49 Å", "replaces_atom": 150, "counts_as_the_interface": true, "energy_eV": {"r2SCAN": 0.0, "HSE06": 0.0}, "electron_barrier_shift_eV": {"r2SCAN": -0.12, "HSE06": -0.15}}, {"relaxed_in": "r2SCAN", "place": "the first atomic layer of Si", "sort": "in place of Si", "height_over_the_boundary_A": 0.0, "neighbours": "3 Si at 2.37 to 2.54 Å and 2 Ni at 2.45 to 2.90 Å", "replaces_atom": 120, "counts_as_the_interface": true, "energy_eV": {"r2SCAN": 0.01}, "electron_barrier_shift_eV": {"r2SCAN": -0.06}}, {"relaxed_in": "r2SCAN", "place": "the interior of NiSi", "sort": "in place of Si", "height_over_the_boundary_A": 8.6, "neighbours": "6 Ni at 2.29 to 2.47 Å", "replaces_atom": 227, "counts_as_the_interface": false, "energy_eV": {"r2SCAN": 1.08, "HSE06": 1.08}}, {"relaxed_in": "r2SCAN", "place": "the interior of NiSi", "sort": "in place of Si", "height_over_the_boundary_A": 8.6, "neighbours": "6 Ni at 2.30 to 2.46 Å", "replaces_atom": 243, "counts_as_the_interface": false, "energy_eV": {"r2SCAN": 1.1}}], "change_in_an_electrons_potential_energy": {"about": "In r²SCAN, with the dopant on that lowest site: the median over the other atoms in slices of 4 Å, against the deep atoms of Si.", "height_over_the_boundary_A": [-29, -26, -22, -18, -14, -10, -5, -2, 2, 6, 10, 14, 16], "eV": [0.0, 0.0, 0.0, 0.0, 0.0, 0.0, -0.01, -0.01, 0.1, 0.12, 0.12, 0.12, 0.12]}, "structures": {"about": "Cartesian positions in Å, both relaxed in r²SCAN. The doped one has the lowest site at the interface, and began from PET-MAD's relaxed structure. Atoms count from 1.", "cell": [[3.8496, 7.6993, 0.0], [-7.6993, 7.6993, 0.0], [0.0, 0.0, 60.9708]], "boundary_z": 37.75, "held_atoms": [1, 2, 9, 10, 17, 18, 25, 26, 33, 34, 41, 42, 49, 50, 51, 52, 53, 54, 55, 56, 57, 58, 59, 60, 204, 205, 206, 207, 220, 221, 222, 223, 236, 237, 238, 239, 252, 253, 254, 255, 268, 269, 270, 271], "clean": ["Si 3.535 7.681 7.873", "Si 0.033 1.907 9.158", "Si -5.745 5.756 10.518", "Si -5.783 7.681 11.877", "Si -0.008 11.530 13.237", "Si -3.854 5.755 14.597", "Si 1.920 9.605 15.958", "Si -1.929 3.830 17.319", "Si -0.315 3.832 7.873", "Si 0.033 5.756 9.159", "Si -5.746 9.605 10.518", "Si 1.917 3.831 11.877", "Si -3.858 7.680 13.237", "Si -3.854 9.605 14.598", "Si -1.929 5.755 15.958", "Si -1.929 7.679 17.318", "Si -0.315 7.681 7.873", "Si 0.033 9.606 9.159", "Si 1.954 5.756 10.518", "Si 1.917 7.681 11.877", "Si -3.858 11.530 13.237", "Si -3.854 13.454 14.597", "Si -1.929 9.605 15.958", "Si -1.929 11.529 17.319", "Si -0.315 11.531 7.873", "Si -3.817 5.756 9.159", "Si -1.896 1.906 10.518", "Si -1.933 3.831 11.877", "Si 3.842 7.680 13.237", "Si -0.005 1.906 14.597", "Si -1.930 13.454 15.958", "Si -5.779 7.679 17.318", "Si -4.165 7.681 7.873", "Si -3.817 9.606 9.159", "Si -1.896 5.756 10.518", "Si -1.933 7.681 11.877", "Si -0.008 3.831 13.237", "Si -0.005 5.755 14.597", "Si -5.779 9.605 15.958", "Si -5.779 11.529 17.319", "Si -4.164 11.531 7.873", "Si -3.816 13.456 9.159", "Si -1.896 9.605 10.518", "Si -1.933 11.530 11.877", "Si -0.008 7.680 13.237", "Si -0.005 9.605 14.598", "Si 1.920 5.755 15.958", "Si 1.920 7.679 17.318", "H 2.062 7.680 7.670", "H -7.448 7.681 6.500", "H 0.252 3.832 6.500", "H -1.788 3.831 7.670", "H -1.788 7.683 7.670", "H 0.252 7.680 6.501", "H -1.788 11.531 7.670", "H -3.599 3.832 6.500", "H -5.638 7.681 7.670", "H -3.597 7.682 6.500", "H -5.637 11.531 7.671", "H -3.597 11.531 6.501", "Si -3.854 15.378 18.679", "Si -0.004 1.904 20.039", "Si -1.928 13.454 21.402", "Si -5.778 7.680 22.763", "Si -0.003 11.527 24.118", "Si -3.856 5.751 25.477", "Si 1.924 9.603 26.849", "Si -1.931 3.830 28.212", "Si -3.853 15.369 29.562", "Si -0.005 3.830 18.680", "Si -0.004 5.755 20.040", "Si -5.779 9.603 21.399", "Si -5.778 11.527 22.759", "Si -3.853 7.681 24.125", "Si -3.852 9.607 25.487", "Si -1.932 5.746 26.836", "Si -1.925 7.673 28.185", "Si -0.009 3.836 29.577", "Si -0.004 7.679 18.678", "Si -0.004 9.603 20.039", "Si 1.921 5.755 21.402", "Si 1.921 7.679 22.764", "Si -3.852 11.526 24.119", "Si -3.852 13.449 25.479", "Si -1.923 9.611 26.846", "Si -1.925 11.536 28.213", "Si -0.003 7.657 29.543", "Si -0.004 11.529 18.680", "Si -3.854 5.755 20.040", "Si 1.921 9.602 21.400", "Si -1.928 3.829 22.758", "Si -3.853 15.379 24.125", "Si -0.003 1.907 25.485", "Si -1.929 13.452 26.841", "Si -5.780 7.679 28.197", "Si -0.003 11.531 29.582", "Si -3.854 7.679 18.678", "Si -3.854 9.603 20.039", "Si -1.929 5.756 21.401", "Si -1.928 7.680 22.763", "Si -0.004 3.827 24.118", "Si -0.004 5.748 25.481", "Si -5.779 9.610 26.848", "Si -5.777 11.531 28.218", "Si -3.848 7.685 29.541", "Si -3.854 11.529 18.680", "Si -3.853 13.454 20.041", "Si -1.929 9.602 21.399", "Si -1.928 11.526 22.758", "Si -0.003 7.679 24.126", "Si 0.000 9.606 25.484", "Si 1.923 5.744 26.839", "Si 1.926 7.666 28.195", "Si -3.847 11.535 29.580", "Si -0.022 1.896 30.914", "Si -5.741 5.768 32.292", "Si -5.772 7.706 33.649", "Si 0.009 11.466 35.071", "Si -4.063 5.712 36.398", "Si -1.727 1.905 37.974", "Si -0.002 5.762 30.946", "Si -5.784 9.593 32.247", "Si -5.773 11.502 33.606", "Si -3.907 7.696 35.088", "Si -3.691 9.689 36.354", "Si -2.002 5.783 37.556", "Si -0.018 9.568 30.900", "Si 1.926 5.772 32.310", "Si 1.911 7.706 33.685", "Si -3.771 11.503 34.866", "Si -3.848 13.397 36.214", "Si -2.267 7.785 38.707", "Si -3.834 5.784 30.920", "Si 1.890 9.587 32.263", "Si -1.997 3.822 33.589", "Si 0.010 0.012 35.015", "Si 0.012 1.956 36.363", "Si -2.168 13.195 37.837", "Si -3.844 9.594 30.916", "Si -1.930 5.791 32.313", "Si -1.928 7.685 33.750", "Si -0.072 3.782 34.877", "Si -0.032 5.691 36.228", "Si -5.747 10.341 37.471", "Si -3.840 13.460 30.950", "Si -1.921 9.555 32.285", "Si -1.840 11.497 33.589", "Si 0.027 7.764 35.120", "Si 0.037 9.645 36.636", "Si 1.928 5.040 37.331", "Ni -5.861 9.662 39.691", "Ni 0.779 4.334 40.373", "Si -3.802 9.717 38.960", "Si -4.628 11.447 40.749", "Ni -2.969 8.458 42.410", "Ni -4.143 10.689 43.003", "Si -5.232 9.022 41.822", "Si 1.263 3.597 43.589", "Ni -0.466 6.515 39.768", "Ni -1.244 9.086 40.318", "Si 1.891 6.129 39.381", "Si 0.825 8.195 40.809", "Ni 2.346 5.218 42.394", "Ni 1.210 7.523 43.044", "Si 0.089 5.824 41.917", "Si -1.030 8.241 43.635", "Ni -2.566 11.567 39.612", "Ni -3.786 13.638 40.447", "Si -0.415 10.983 39.132", "Si -5.179 5.426 40.746", "Ni 0.052 9.830 42.382", "Ni -1.050 12.223 43.012", "Si -2.165 10.650 41.739", "Si -3.324 12.884 43.521", "Ni 2.879 8.185 39.696", "Ni -2.376 2.676 40.278", "Si -6.408 7.429 39.241", "Si -0.033 2.162 40.918", "Ni -6.016 6.835 42.350", "Ni 0.485 1.402 43.096", "Si 3.219 7.462 41.904", "Si -1.842 2.031 43.618", "Ni -3.042 5.229 39.689", "Ni -4.279 7.652 40.189", "Si -1.078 4.114 39.054", "Si -2.252 6.872 41.066", "Ni -0.762 3.649 42.432", "Ni -1.870 5.993 43.142", "Si -2.930 4.332 41.829", "Si -4.090 6.748 43.606", "Ni -1.899 9.864 37.856", "Ni -5.660 9.812 45.120", "Ni 0.883 4.401 45.786", "Si -3.396 9.184 44.576", "Si -4.540 11.441 46.317", "Ni -2.997 8.345 47.832", "Ni -5.662 9.812 50.557", "Ni 0.883 4.413 51.214", "Ni -4.153 10.652 48.504", "Si -3.394 9.131 50.017", "Si -5.266 9.025 47.302", "Si 1.271 3.621 49.037", "Si -4.553 11.446 51.802", "Ni -3.007 8.348 53.259", "Ni -4.162 10.658 53.937", "Si -5.272 9.029 52.725", "Si 1.272 3.640 54.471", "Ni -0.269 6.713 45.117", "Ni -1.424 9.052 45.796", "Si 1.985 6.023 44.569", "Si 0.834 8.346 46.332", "Ni 2.389 5.254 47.828", "Ni -0.272 6.728 50.559", "Ni -1.425 9.032 51.223", "Ni 1.233 7.555 48.509", "Si 1.997 6.041 50.020", "Si 0.123 5.926 47.297", "Si -1.034 8.247 49.049", "Si 0.834 8.366 51.802", "Ni 2.382 5.269 53.259", "Ni 1.227 7.579 53.937", "Si 0.117 5.949 52.725", "Si -1.038 8.259 54.471", "Ni -2.580 11.380 45.085", "Ni -3.731 13.657 45.746", "Si -0.329 10.685 44.543", "Si -1.472 12.988 46.323", "Ni 0.073 9.875 47.836", "Ni -2.580 11.353 50.559", "Ni -3.732 13.654 51.218", "Ni -1.078 12.191 48.509", "Si -0.315 10.665 50.019", "Si -2.190 10.575 47.287", "Si -3.342 12.871 49.044", "Si -1.473 12.986 51.803", "Ni 0.073 9.888 53.259", "Ni -1.082 12.198 53.937", "Si -2.192 10.569 52.725", "Si -3.347 12.879 54.471", "Ni 2.803 8.238 45.111", "Ni -2.222 2.855 45.793", "Si -6.454 7.588 44.573", "Si 0.059 2.181 46.320", "Ni -6.080 6.805 47.826", "Ni 2.806 8.269 50.560", "Ni -2.194 2.874 51.222", "Ni 0.459 1.401 48.505", "Si -6.474 7.587 50.016", "Si 3.204 7.461 47.295", "Si -1.810 2.081 49.048", "Si 0.065 2.207 51.802", "Ni -6.087 6.809 53.259", "Ni 0.458 1.419 53.937", "Si 3.197 7.489 52.725", "Si -1.807 2.100 54.471", "Ni -3.364 5.193 45.120", "Ni -4.494 7.520 45.782", "Si -1.099 4.472 44.618", "Si -2.240 6.822 46.326", "Ni -0.705 3.707 47.825", "Ni -3.352 5.193 50.558", "Ni -4.503 7.495 51.216", "Ni -1.845 6.022 48.505", "Si -1.086 4.501 50.016", "Si -2.967 4.398 47.293", "Si -4.109 6.712 49.042", "Si -2.245 6.828 51.801", "Ni -0.697 3.729 53.259", "Ni -1.852 6.039 53.937", "Si -2.962 4.410 52.725", "Si -4.117 6.719 54.471"], "doped": ["Si 3.535 7.681 7.841", "Si 0.033 1.907 9.126", "Si -5.745 5.755 10.486", "Si -5.781 7.680 11.845", "Si -0.006 11.529 13.205", "Si -3.851 5.754 14.566", "Si 1.924 9.603 15.927", "Si -1.924 3.829 17.288", "Si -0.315 3.832 7.841", "Si 0.033 5.756 9.127", "Si -5.746 9.605 10.486", "Si 1.919 3.830 11.845", "Si -3.855 7.679 13.206", "Si -3.851 9.604 14.566", "Si -1.925 5.753 15.926", "Si -1.924 7.678 17.287", "Si -0.315 7.681 7.841", "Si 0.033 9.606 9.127", "Si 1.954 5.755 10.486", "Si 1.919 7.680 11.845", "Si -3.855 11.529 13.205", "Si -3.851 13.453 14.566", "Si -1.925 9.603 15.927", "Si -1.924 11.528 17.288", "Si -0.315 11.531 7.841", "Si -3.817 5.756 9.126", "Si -1.895 1.906 10.486", "Si -1.931 3.830 11.845", "Si 3.844 7.679 13.206", "Si -0.001 1.905 14.566", "Si -1.925 13.452 15.926", "Si -5.774 7.678 17.287", "Si -4.165 7.681 7.841", "Si -3.817 9.606 9.127", "Si -1.896 5.755 10.486", "Si -1.931 7.680 11.845", "Si -0.006 3.830 13.205", "Si -0.001 5.754 14.566", "Si -5.775 9.603 15.927", "Si -5.774 11.528 17.288", "Si -4.164 11.531 7.841", "Si -3.816 13.456 9.127", "Si -1.896 9.605 10.486", "Si -1.931 11.529 11.845", "Si -0.006 7.679 13.206", "Si -0.001 9.604 14.566", "Si 1.924 5.753 15.927", "Si 1.926 7.678 17.287", "H 2.062 7.680 7.638", "H -7.448 7.681 6.468", "H 0.252 3.832 6.468", "H -1.788 3.831 7.637", "H -1.788 7.683 7.638", "H 0.252 7.680 6.468", "H -1.788 11.531 7.638", "H -3.599 3.832 6.468", "H -5.638 7.681 7.638", "H -3.597 7.682 6.468", "H -5.637 11.531 7.639", "H -3.597 11.531 6.468", "Si -3.848 15.376 18.648", "Si 0.003 1.902 20.009", "Si -1.921 13.452 21.371", "Si -5.769 7.677 22.733", "Si 0.006 11.524 24.087", "Si -3.846 5.748 25.447", "Si 1.934 9.600 26.819", "Si -1.920 3.826 28.182", "Si -3.841 15.365 29.531", "Si 0.001 3.828 18.649", "Si 0.003 5.753 20.010", "Si -5.771 9.600 21.369", "Si -5.769 11.525 22.729", "Si -3.844 7.678 24.095", "Si -3.842 9.604 25.457", "Si -1.922 5.742 26.806", "Si -1.914 7.670 28.154", "Si 0.003 3.832 29.547", "Si 0.002 7.677 18.647", "Si 0.003 9.601 20.008", "Si 1.929 5.753 21.371", "Si 1.930 7.677 22.733", "Si -3.843 11.523 24.088", "Si -3.842 13.446 25.449", "Si -1.913 9.608 26.815", "Si -1.914 11.533 28.184", "Si 0.008 7.653 29.512", "Si 0.001 11.527 18.649", "Si -3.847 5.753 20.010", "Si 1.928 9.600 21.369", "Si -1.920 3.826 22.728", "Si -3.844 15.376 24.095", "Si 0.007 1.905 25.455", "Si -1.918 13.449 26.811", "Si -5.768 7.676 28.166", "Si 0.009 11.528 29.552", "Si -3.849 7.677 18.647", "Si -3.847 9.601 20.008", "Si -1.921 5.753 21.370", "Si -1.920 7.677 22.733", "Si 0.005 3.824 24.088", "Si 0.007 5.745 25.451", "Si -5.768 9.607 26.818", "Si -5.764 11.527 28.190", "Si -3.836 7.680 29.510", "Si -3.848 11.527 18.649", "Si -3.846 13.452 20.010", "Si -1.921 9.599 21.368", "Si -1.920 11.523 22.728", "Si 0.006 7.676 24.096", "Si 0.010 9.603 25.454", "Si 1.934 5.741 26.809", "Si 1.938 7.662 28.165", "Si -3.835 11.530 29.553", "Si -0.008 1.893 30.883", "Si -5.726 5.762 32.265", "Si -5.752 7.698 33.627", "Si 0.021 11.462 35.054", "Si -4.040 5.710 36.380", "Si -1.716 1.906 37.962", "Si 0.008 5.759 30.916", "Si -5.771 9.583 32.218", "Si -5.757 11.498 33.567", "Si -3.890 7.697 35.072", "Si -3.667 9.689 36.349", "Si -1.980 5.768 37.559", "Si -0.005 9.563 30.869", "Si 1.939 5.769 32.275", "Si 1.922 7.704 33.649", "Si -3.756 11.477 34.826", "Si -3.776 13.383 36.157", "Si -2.250 7.769 38.704", "Si -3.822 5.781 30.891", "Si 1.904 9.586 32.230", "Si -1.994 3.819 33.561", "Si 0.017 0.017 34.981", "Si -0.001 1.959 36.336", "Si -2.148 13.217 37.842", "Si -3.829 9.587 30.889", "Si -1.918 5.788 32.286", "Si -1.915 7.679 33.728", "Si -0.057 3.766 34.831", "Si -0.062 5.689 36.156", "Si -5.734 10.257 37.454", "Si -3.825 13.457 30.920", "Si -1.905 9.548 32.258", "Si -1.819 11.491 33.561", "Si 0.050 7.781 35.094", "Si 0.046 9.651 36.631", "As 1.945 5.042 37.285", "Ni -5.842 9.678 39.665", "Ni 0.771 4.320 40.394", "Si -3.754 9.703 39.015", "Si -4.632 11.467 40.739", "Ni -2.966 8.458 42.405", "Ni -4.146 10.687 42.994", "Si -5.235 9.024 41.811", "Si 1.259 3.597 43.586", "Ni -0.455 6.493 39.762", "Ni -1.253 9.098 40.307", "Si 1.879 6.092 39.409", "Si 0.805 8.199 40.823", "Ni 2.349 5.217 42.401", "Ni 1.210 7.522 43.048", "Si 0.082 5.819 41.932", "Si -1.033 8.239 43.640", "Ni -2.560 11.583 39.600", "Ni -3.785 13.646 40.431", "Si -0.411 10.996 39.123", "Si -5.174 5.431 40.746", "Ni 0.041 9.829 42.383", "Ni -1.054 12.222 43.010", "Si -2.170 10.656 41.734", "Si -3.327 12.884 43.523", "Ni 2.847 8.164 39.685", "Ni -2.385 2.670 40.285", "Si -6.416 7.452 39.223", "Si -0.036 2.143 40.904", "Ni -6.019 6.834 42.346", "Ni 0.486 1.397 43.086", "Si 3.216 7.459 41.898", "Si -1.846 2.028 43.614", "Ni -3.031 5.229 39.690", "Ni -4.276 7.655 40.192", "Si -1.077 4.090 39.055", "Si -2.242 6.866 41.067", "Ni -0.764 3.638 42.428", "Ni -1.878 5.992 43.147", "Si -2.932 4.328 41.829", "Si -4.094 6.748 43.604", "Ni -1.890 9.858 37.848", "Ni -5.664 9.810 45.116", "Ni 0.879 4.399 45.788", "Si -3.398 9.186 44.572", "Si -4.544 11.440 46.316", "Ni -2.999 8.345 47.831", "Ni -5.663 9.812 50.558", "Ni 0.882 4.412 51.214", "Ni -4.154 10.652 48.502", "Si -3.395 9.130 50.017", "Si -5.268 9.025 47.300", "Si 1.270 3.620 49.037", "Si -4.554 11.445 51.802", "Ni -3.007 8.349 53.259", "Ni -4.162 10.658 53.937", "Si -5.272 9.029 52.725", "Si 1.272 3.640 54.471", "Ni -0.271 6.710 45.117", "Ni -1.428 9.050 45.798", "Si 1.984 6.020 44.573", "Si 0.833 8.344 46.330", "Ni 2.388 5.253 47.829", "Ni -0.273 6.727 50.558", "Ni -1.425 9.033 51.222", "Ni 1.231 7.554 48.508", "Si 1.996 6.040 50.020", "Si 0.121 5.924 47.298", "Si -1.035 8.245 49.048", "Si 0.833 8.364 51.802", "Ni 2.382 5.269 53.259", "Ni 1.227 7.579 53.937", "Si 0.117 5.949 52.725", "Si -1.038 8.259 54.471", "Ni -2.584 11.378 45.084", "Ni -3.731 13.657 45.748", "Si -0.334 10.684 44.544", "Si -1.474 12.988 46.322", "Ni 0.071 9.873 47.836", "Ni -2.581 11.353 50.558", "Ni -3.733 13.653 51.219", "Ni -1.079 12.190 48.508", "Si -0.315 10.665 50.018", "Si -2.192 10.576 47.286", "Si -3.342 12.871 49.044", "Si -1.474 12.986 51.804", "Ni 0.073 9.888 53.259", "Ni -1.082 12.198 53.937", "Si -2.192 10.569 52.725", "Si -3.347 12.879 54.471", "Ni 2.804 8.239 45.111", "Ni -2.225 2.852 45.791", "Si -6.455 7.588 44.571", "Si 0.057 2.180 46.322", "Ni -6.080 6.805 47.826", "Ni 2.805 8.268 50.560", "Ni -2.194 2.873 51.223", "Ni 0.459 1.401 48.506", "Si -6.474 7.586 50.016", "Si 3.203 7.461 47.295", "Si -1.812 2.079 49.048", "Si 0.065 2.206 51.802", "Ni -6.087 6.809 53.259", "Ni 0.458 1.419 53.937", "Si 3.197 7.489 52.725", "Si -1.807 2.100 54.471", "Ni -3.366 5.192 45.118", "Ni -4.494 7.521 45.780", "Si -1.100 4.467 44.614", "Si -2.243 6.820 46.326", "Ni -0.708 3.705 47.826", "Ni -3.354 5.192 50.558", "Ni -4.503 7.495 51.216", "Ni -1.848 6.020 48.505", "Si -1.088 4.500 50.016", "Si -2.969 4.396 47.292", "Si -4.110 6.711 49.042", "Si -2.245 6.827 51.801", "Ni -0.697 3.729 53.259", "Ni -1.852 6.039 53.937", "Si -2.962 4.410 52.725", "Si -4.117 6.719 54.471"]}, "notes_on_the_results": {"warnings": ["In r²SCAN a site about halfway to the interior of Si differs from the like site there by −0.25 eV, so that reference depends on its depth or its neighbours."]}, "run_times": ["r²SCAN relaxation in our DFT code, 32 runs (271 to 272 atoms): 442 to 1,224 s each on 16 vCPUs (AMD EPYC, Intel Xeon).", "search of the dopant's sites with the learned potential PET-MAD (271 atoms): 1,340 s on 16 vCPUs (Intel Xeon).", "r²SCAN single point in our DFT code, 13 runs (2 to 271 atoms): 3 to 487 s each on 16 vCPUs (AMD EPYC).", "r²SCAN single point in our DFT code, 16 runs (271 to 542 atoms): 350 to 921 s each on 32 vCPUs (AMD EPYC).", "HSE06 single point in our DFT code, 6 runs (271 atoms): 449 to 1,381 s each on 60 vCPUs (AMD EPYC, Intel Xeon).", "HSE06 single point in our DFT code, 6 runs (271 atoms): 394 to 582 s each on 32 vCPUs (AMD EPYC).", "r²SCAN relaxation in our DFT code, 4 runs (542 atoms): 758 to 2,360 s each on 60 vCPUs (AMD EPYC, Intel Xeon).", "run in our DFT code that needed a larger machine (542 atoms): 1,901 s on 32 vCPUs (AMD EPYC).", "r²SCAN single point in our DFT code (542 atoms): 952 s on 60 vCPUs (Intel Xeon).", "r²SCAN band edges of a bulk crystal in our DFT code, 2 runs (2 atoms): 5 s each on 16 vCPUs (AMD EPYC).", "HSE06 band edges of a bulk crystal in our DFT code (2 atoms): 7 s on 16 vCPUs (AMD EPYC)."]}